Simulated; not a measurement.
{"fragment": "CH2CH", "formula": "C2H3", "face": "Ru(0001)", "about": "Part of a network of reactions for the thermal atomic layer deposition of Ru on itself. The slab was cut from the crystal at rev-vdW-DF2's lattice (a = 2.711, c = 4.276 Å), and is 6.4 Å thick, with its lowest 50% of atoms held. In rev-vdW-DF2's tests of this slab with Cl, CO and an adatom, a finer k-mesh than the energies' moved an energy of adsorption by up to 0.01 eV (0.5%), a wider cell (where the site was the same) by 0.01 eV (0.6%), and more held layers by 0.07 eV (3.3%), where the percentages are of those energies' mean size.", "method": "Plane-wave PAW DFT. rev-vdW-DF2 made the structures and vibrations, from starts that learned potentials proposed, and r²SCAN+rVV10, optB88-vdW and RPBE are single points on those structures. optB88-vdW is close kin to rev-vdW-DF2, so their agreement shows little, and RPBE has no dispersion, so it binds large fragments too weakly. A star marks what is adsorbed. Each fragment is alone in its cell on a clean face, where a film that grows is crowded and rough. Energies are electronic, with no zero-point energy unless they say so. The slab is Ru64, with its lowest 32 atoms held, in a cell of 1.02 nm² by 22.5 Å, with a dipole correction. Its k-mesh is 2×2 shifted for structures and 3×3 shifted for energies, which are extrapolated from a Gaussian smearing of 0.2 eV. Each energy had a search for lower electronic states. rev-vdW-DF2's also tested for a magnet, and the other methods have spin only where it found one. Free molecules and solids were relaxed in rev-vdW-DF2 too, in cells and meshes of their own, and each method has one cutoff for them and the slab. Atoms count as bonded within 1.22 times the sum of their covalent radii plus 0.1 Å, and hollows of different stacking aren't told apart. Wavenumbers are with the slab held still, so by the reduced mass the stretch of a bond to one of its atoms is too low, by up to about half where that atom is much the lighter.", "search": "The learned potential PET-MAD relaxed 40 starts, which were made by docking it at random sites. It then tried 16 changes to the lowest. Another learned potential relaxed 96 more starts. DFT relaxed 4 of the proposed structures.", "known_errors": ["Against 9 binding energies of H, O and small molecules on Ru, Rh and Ir, derived from measurements, the mean absolute error was 0.33 eV (29% of the mean size) in rev-vdW-DF2, 0.49 (43%) in r²SCAN+rVV10, 0.33 (29%) in optB88-vdW and 0.29 (25%) in RPBE. In rev-vdW-DF2, all of them were too strong. RPBE's error is mostly that of NH₃ and two alkanes, which it binds too weakly or not at all. In rev-vdW-DF2, 7 differences between them of over 0.2 eV (0.61 on average) were 25% off, and 100% had the right sign. So rev-vdW-DF2 missed our pass mark (0.2 eV and 25%, with differences under 50% off and 85% right in sign). Trends between faces are barely tested. No measured case had a halogen, a precursor or a large ligand, or was on Mo or a compound.", "A random 75 early fragments were searched again, about three times as hard and from another seed. In rev-vdW-DF2 that found a state over 0.1 eV lower (3% of a mean formation energy) in 6 of them, by at most 0.8 eV. The larger ones among them had had about 50 to 65 starts on PET-MAD, where later ones have 112."], "formation_energy_eV": {"reaction": "2 CH4(g) → CH2CH* + 2.5 H2(g)", "rev-vdW-DF2": 1.21, "r²SCAN+rVV10": 1.28, "optB88-vdW": 1.32, "RPBE": 2.08, "range": "0.87 eV, 59% of their mean size (0.11 eV without RPBE)", "signs": "agree"}, "in_rev-vdW-DF2": {"bonded": "C to 3 Ru; H to 1 Ru; C to 1 Ru", "bonds_to_the_slab_Å": {"C1–Ru(s)": [2.04, 2.15, 2.18], "H2–Ru(s)": [1.86], "C3–Ru(s)": [2.22]}, "own_bonds_Å": {"C1–H2": 1.2, "C1–C3": 1.43, "C3–H4": 1.1, "C3–H5": 1.09}, "bader_charge_e": -0.45, "bader_charges_e": {"C1": -0.42, "H2": 0.0, "C3": -0.12, "H4": 0.04, "H5": 0.04}, "work_function_eV": {"clean": 5.3, "with_it": 4.97}, "d_band_centre_of_the_bonded_atoms_when_clean_eV": -1.46, "largest_move_of_a_slab_atom_Å": 0.1, "wavenumbers_cm-1": "153 225 322 374 475 640 697 870 969 1183 1292 1413 2046 2996 3075", "poses_and_their_eV_above_it_on_the_structures_mesh": [["C to 3 Ru; H to 1 Ru; C to 1 Ru", 0.0], ["C to 2 Ru (×2); H to 1 Ru", 0.08], ["C to 3 Ru; H to 1 Ru; C to 1 Ru", 0.11], ["C to 2 Ru; C to 1 Ru", 0.62]], "structure_Å": "C1 0.00 0.00 1.44; H2 -1.01 -0.53 1.81; C3 1.11 -0.46 2.21; H4 1.00 -1.34 2.85; H5 1.87 0.25 2.56; Ru(s) -1.39 -0.91 0.03; Ru(s) -0.02 1.52 0.08; Ru(s) 1.37 -0.91 0.05"}, "run_times": ["a search for a fragment's poses with the learned potential PET-MAD (69 atoms): 98 s on 16 vCPUs (AMD EPYC).", "relaxations with a learned potential, and not DFT (69 atoms): 8 s on one shared H100.", "rev-vdW-DF2 relaxation of a slab, 5 runs (64 to 69 atoms): 29 to 71 s each on 16 vCPUs (AMD EPYC).", "rev-vdW-DF2 single point on a slab, with a search for lower electronic states, 4 runs (64 to 69 atoms): 16 to 310 s each on 16 vCPUs (AMD EPYC).", "r²SCAN+rVV10 single point on a slab, with a search for lower electronic states, 2 runs (64 to 69 atoms): 106 to 130 s each on 16 vCPUs (AMD EPYC).", "optB88-vdW single point on a slab, with a search for lower electronic states, 2 runs (64 to 69 atoms): 32 to 37 s each on 16 vCPUs (AMD EPYC).", "RPBE single point on a slab, with a search for lower electronic states, 2 runs (64 to 69 atoms): 24 to 34 s each on 16 vCPUs (AMD EPYC).", "rev-vdW-DF2 force constants of an adsorbate by finite differences in the DFT code (69 atoms): 381 s on 16 vCPUs (AMD EPYC)."]}